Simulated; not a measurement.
{"formula": "Hg3AsS4Cl", "space_group": "P6_3mc", "property": "relaxed structure and ground state", "method": {"name": "rVV10", "program": "VASP 6.6.1", "in_general": "The crystal is relaxed with density functional theory in VASP, a plane-wave PAW code, using rVV10, a nonlocal van der Waals functional, with spin. DFT starts from a learned potential's guess (PET-MAD or PET-OMat) where that lies near the starting structure, and from the starting structure too where the guess goes far. A few collinear magnetic orders are tried wherever a moment survives, and the relaxation keeps the starting symmetry unless such an order lowers it. All this is at 0 K, for perfectly ordered crystals, without zero-point energy, spin–orbit coupling or a Hubbard U. VASP gives the energies, forces and stresses, and our own optimiser moves the atoms and the cell, with the stress corrected for the finite cutoff."}, "structure": {"cell": {"a": 7.65, "c": 8.925}, "sites": [["Hg", "6c", 0.4961, 0.5039, 0], ["As", "2a", 0, 0, 0.0237], ["S", "2b", "1/3", "2/3", 0.1447], ["S", "6c", 0.1475, 0.8525, 0.3813], ["Cl", "2b", "1/3", "2/3", 0.7193]], "relaxed_in": "rVV10", "starting_structure": "a measured one from the Crystallography Open Database", "before_relaxation": {"space_group": "P6_3mc", "cell": {"a": 7.431, "c": 9.003}, "sites": [["Hg", "6c", 0.4959, 0.5041, 0], ["As", "2a", 0, 0, 0.0227], ["S", "2b", "1/3", "2/3", 0.1387], ["S", "6c", 0.1486, 0.8514, 0.3859], ["Cl", "2b", "1/3", "2/3", 0.7193]]}}, "values": {"volume_Å3_per_atom": 25.13, "density_g_per_cm3": 6.17, "formation_energy_eV_per_atom": -0.263, "band_gap_eV": 1.14, "least_direct_gap_eV": 1.56, "magnetic_order": "none"}, "measured": ["Measured at an unlisted temperature: a = 7.431 Å and c = 9.003 Å (Inorganic Chemistry, 2000; COD 4321633). The relaxed volume is 5.1% larger. In the measured cell, the relaxed fractional coordinates put every atom within 0.07 Å of its measured place."], "notes_on_the_results": {"notes": ["Relaxed Hg₃AsS₄Cl: space group P6_3mc, 18 atoms in the primitive cell, 25.13 Å³ per atom, 6.17 g/cm³", "Neighbours: Hg has 3 S (1 at 2.51 and 2 at 2.59 Å) and 2 Cl at 2.99 and 3.31 Å. As has 3 S at 2.33 Å [AsS₃ trigonal pyramid]. S1 has 3 Hg at 2.51 Å. S2 has 1 As at 2.33 Å and 2 Hg at 2.59 Å. Cl has 6 Hg (3 at 2.99 and 3 at 3.31 Å). The shortest Hg–Hg distance is 3.74 Å.", "Formation energy: −0.263 eV per atom, from bcc Hg (space group Im-3m; rVV10 puts this form 18 meV per atom lower than α-Hg), grey As (space group R-3m), orthorhombic S₈ (space group Fddd) and Cl₂ molecules.", "Magnetism: no moments survive from a start with parallel spins.", "Band gap (rVV10): 1.14 eV, indirect, from K to a point near k = (0, 0, 0.3). The least direct gap is 1.56 eV, at a point near k = (0, 0, 0.3). Here k is in the reciprocal axes of the conventional cell."]}, "run_times": {"this_calculation": ["The learned potential PET-MAD, first guess at the structure, which DFT may not use (18 atoms): 10 s on 4 vCPUs (AMD EPYC).", "VASP, rVV10 single point (18 atoms, 18 k-points, spin-polarised, light settings): 71 s on 32 vCPUs (AMD EPYC).", "The learned potential PET-OMat, finite-difference Hessian to precondition DFT's relaxation, 2 runs (18 atoms): 7 to 9 s each on 4 vCPUs (AMD EPYC).", "VASP, rVV10 relaxation, 2 runs (18 atoms): 4.2 min (18 k-points, 4 steps) and 4.3 min (4×4×4 k-mesh, 3 steps) on 32 vCPUs (Intel Xeon).", "VASP, rVV10 single point with band energies (18 atoms, 3×3×3 k-mesh, bands at 50 k-points): 3.5 min on 32 vCPUs (Intel Xeon).", "Together these used 7.1 vCPU-hours."]}}